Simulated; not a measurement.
{"formula": "YVO4", "space_group": "I4_1/a", "property": "doping limits", "method": {"name": "r²SCAN supercells of the charged native defects, at one k-point, corrected for their size, and set against HSE06's band edges", "program": "VASP 6.6.1, with our DFT code for the band edges and the permittivity, and pydefect 0.10.1 for the correction", "known_error": "Where two crystals' limits differed by 0.75 eV or more, the one with the lower value had reached the higher measured carrier density in 26 of 26 p-type pairs, mostly against three oxides, and 36 of 47 n-type ones, and in wide gaps the limits can be too hopeful by 0.7 eV or more."}, "notes": ["The limits are from vacancies of Y, V and O; the vacancy of a whole VO₄ ion; interstitial Y, V and O; the antisites O on Y, O on V, Y on O, V on O, V on Y and Y on V. Net charges are in brackets, with any spin. With its electrons paired, each is taken at its usual charges, or, if it has none, at growing charges of both signs, up to one that is too great for it, and beyond 4 only as far as its ions' full charges lead. Unpaired electrons are tried where one of those states has a level for them. A listed state needn't be the defect's stable one anywhere in the gap, and at a high charge may include carriers that the host traps beside it. No molecular ion was calculated as an interstitial. The supercell has 60 atoms, and its images lie 9.7 Å apart. There, at one mean-value k-point, away from Γ, VASP relaxed 92 defect structures with PBEsol, and then, with r²SCAN, each defect's best at each charge that it held. A relaxation stops, often at its first step in the second functional, once it is predicted to gain under 4 meV more in the first or 8 meV in the second, and that gain is counted. One that runs out of steps may have up to 50 meV left. The size correction (after Kumagai and Oba) uses a static permittivity of 12.0 to 17.4 by axis.", "A limit is the Fermi level at which the first of these native defects costs nothing, and says nothing of whether a dopant dissolves or is shallow.", "Aligned by the mean electrostatic potential, HSE06's valence-band top lies 0.71 eV below r²SCAN's, and its conduction-band bottom 0.56 eV above r²SCAN's, whose gap is 3.14 eV with the supercell's settings. HSE06 can make a gap this wide too narrow, and both limits too hopeful. In our tests the limits were up to 0.7 eV too hopeful in main-group oxides and nitrides, and the gaps fell shortest in salts, while those of titanates and a tantalate were about right. The chemical potentials are bounded by the crystal's competing phases, calculated in our DFT code with r²SCAN at 0 K, and by O₂ at 1000 K and 1 bar, with free energies from CODATA and the NIST-JANAF tables. Any lower form of its own formula is ignored.", "The remaining notes are on the crystal's structure and ground state.", "A real form can lie above another if it is made at high pressure or temperature. DFT can also misrank two forms, as r²SCAN puts rutile above anatase, and hcp Co above bcc.", "In our tests on thirteen oxides of pentavalent V, the gap in r²SCAN was from 13% narrower than the measured one to 30% wider, and more often wider."], "caution": "Some of these results are doubtful; see the notes after them.", "structure": {"origin_choice": 2, "cell": {"a": 5.028, "c": 11.203}, "sites": [["Y", "4a", 0, 0.25, 0.125], ["V", "4b", 0, 0.25, 0.625], ["O", "16f", 0.1446, 0.0034, 0.2946]], "relaxed_in": "r²SCAN", "starting_structure": "a calculated one from the Materials Project"}, "values": {"host_band_gap_eV": 4.4, "p_type_limit_above_valence_band_eV": 1.29, "n_type_limit_below_conduction_band_eV": -0.32, "growth_for_these_limits": "the best for each doping", "are_only_lower_bounds": true}, "ground_state": {"method": "r²SCAN", "program": "our DFT code", "energy_above_hull_meV_per_atom": 24, "magnetic_order": "none"}, "notes_on_the_results": {"notes": ["p-type limit: 1.29 eV, counted from the valence-band top into the gap. With the Fermi level there, the O vacancy (2+) and the VO₄ vacancy (3+) cost nothing. This is in the growth that favours p-type doping most, with chemical potentials, counted from the elements at 0 K, of −8.86 eV for Y, −6.37 eV for V and −1.10 eV for O, in equilibrium with O₂ gas at 1000 K and 1 bar.", "In that growth, with the Fermi level at the valence-band top, the formation energies, in the order in which the donors would pin it, are −2.57 eV for the O vacancy (2+), −3.86 eV for the VO₄ vacancy (3+), −3.33 eV for interstitial V (4+, spin 1/2), −4.10 eV for interstitial V (5+), −4.39 eV for V on O (7+), −3.27 eV for V on O (6+, spin 1/2), −0.99 eV for V on Y (2+), −2.43 eV for V on O (5+, spin 1), −1.57 eV for Y on O (5+), −0.64 eV for V on O (4+, spin 3/2), 0.46 eV for Y on O (4+, spin 1/2), 0.66 eV for interstitial Y (3+), 0.31 eV for the O vacancy (+, spin 1/2), 1.58 eV for V on O (3+, spin 1), 1.08 eV for V on Y (+, spin 1/2), 2.58 eV for interstitial Y (2+, spin 1/2), 4.54 eV for Y on O (3+), 4.87 eV for O on Y (3+), 5.13 eV for O on V (3+), 4.05 eV for V on O (2+, spin 3/2), 5.37 eV for O on V (2+, spin 1/2), 5.50 eV for O on Y (2+, spin 1/2), 6.66 eV for O on Y (+, spin 1), 6.98 eV for V on O (+, spin 1) and 7.40 eV for O on V (+). Around the O vacancy (2+), its nearest V (at first 1.72 Å away) moves about 0.9 Å outwards.", "n-type limit: −0.32 eV, counted from the conduction-band bottom into the gap, and so inside the band. Only with the Fermi level there would the Y vacancy (3−) and Y on V (2−) cost nothing. In a gap this wide, the error in that edge leaves it open whether n-type doping is hindered. This is in the growth that favours n-type doping most, with chemical potentials, counted from the elements at 0 K, of −5.15 eV for Y, −2.01 eV for V and −3.12 eV for O, in equilibrium with solid YVO₃.", "In that growth, with the Fermi level at the conduction-band bottom, the formation energies, in the order in which the acceptors would pin it, are 0.96 eV for the Y vacancy (3−), 0.64 eV for Y on V (2−), 1.38 eV for interstitial O (3−, spin 1/2), 3.58 eV for O on Y (5−), 3.64 eV for the V vacancy (5−), 1.70 eV for interstitial O (2−), 5.03 eV for O on Y (4−, spin 1/2), 5.19 eV for the V vacancy (4−, spin 1/2), 7.17 eV for O on V (5−), 5.95 eV for O on Y (3−), 8.19 eV for O on V (4−, spin 1/2), 4.74 eV for the Y vacancy (2−, spin 1/2), 9.16 eV for O on V (3−), 3.52 eV for Y on V (−, spin 1/2), 3.53 eV for interstitial O (−, spin 1/2), 7.67 eV for O on Y (2−, spin 1/2), 10.53 eV for O on V (2−, spin 1/2), 10.10 eV for O on Y (−) and 12.84 eV for O on V (−, spin 1). Around the Y vacancy (3−), its 8 nearest O (at first 2.35 to 2.38 Å away) move about 0.15 Å outwards.", "Y on O (+), O on V (7−), O on V (6−), Y on O (−) and V on O (−) are left out, since each doesn't hold that charge here, and gives electrons to the conduction band or to distant atoms. Whether a defect holds a charge was tested only in PBEsol or r²SCAN, so a state that is left out might be held with the Fermi level between r²SCAN's band edge and HSE06's. The n-type limit lies beyond r²SCAN's own band edge, so such a state could pin the Fermi level sooner. A hole or an electron in a wide orbital that is made of a band's own states is taken to move with that band's edge from r²SCAN to HSE06. The formation energies above include that change, which is 1.11 eV for Y on O (3+) and 0.71 eV for the Y vacancy (2−, spin 1/2).", "A self-trapped electron in the perfect crystal, which isn't counted here, costs nothing with the Fermi level 0.64 eV below the conduction-band bottom, so by this method it pins the Fermi level there first.", "The remaining notes are on the crystal's structure and ground state.", "The crystal lies 24 meV per atom above another structure of this formula, a measured one (COD 9009764) in space group I4_1/amd."]}, "run_times": {"this_property": ["Our DFT code, r²SCAN single point (12 atoms, 75 k-points): 4 s on 4 vCPUs (Intel Xeon 6975P-C).", "Our DFT code, HSE06 single point with band energies (12 atoms, 32 k-points, bands at 2 k-points): 19 s on 16 vCPUs (Intel Xeon).", "Our DFT code, r²SCAN single point with band energies (12 atoms, 128 k-points, bands at 4 k-points): 6 s on 4 vCPUs (AMD EPYC).", "Our DFT code, r²SCAN DFPT Γ-point phonons, permittivity and Born charges with their ground state (12 atoms, 75 k-points, further k-points of its own for the field's response): 27 s on 4 vCPUs (Intel Xeon 6975P-C).", "pydefect, finite-size charge corrections, 146 runs: 2 to 4 s each on 4 vCPUs, summing to 5.7 min.", "Its runs, timed or not, include those on the perfect crystal, and any on an element, but not those behind its hull of competing phases."]}}